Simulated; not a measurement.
{"fragment": "CH3F", "formula": "CH3F", "face": "Mo(321)", "about": "Part of a network of reactions for the thermal atomic layer deposition of Mo on itself. The slab was cut from the crystal at rev-vdW-DF2's lattice (a = 3.149 Å), and is 8.2 Å thick, with its lowest 45% of atoms held. It has narrow (110) terraces, between close-packed steps. In rev-vdW-DF2's tests of this slab with Cl, CO and an adatom, a finer k-mesh than the energies' moved an energy of adsorption by up to 0.02 eV (0.9%), a wider cell (where the site was the same) by 0.010 eV (0.5%), and more held layers by 0.007 eV (0.4%), where the percentages are of those energies' mean size.", "method": "Plane-wave PAW DFT. rev-vdW-DF2 made the structures and vibrations, from starts that learned potentials proposed, and r²SCAN+rVV10, optB88-vdW and RPBE are single points on those structures. optB88-vdW is close kin to rev-vdW-DF2, so their agreement shows little, and RPBE has no dispersion, so it binds large fragments too weakly. A star marks what is adsorbed. Each fragment is alone in its cell on a clean face, where a film that grows is crowded and rough. Energies are electronic, with no zero-point energy unless they say so. The slab is Mo66, with its lowest 30 atoms held, in a cell of 1.11 nm² by 25 Å, with a dipole correction. Its k-mesh is 2×2 shifted for structures and 3×3 for energies, which are extrapolated from a Gaussian smearing of 0.2 eV. Each energy had a search for lower electronic states. rev-vdW-DF2's also tested for a magnet, and the other methods have spin only where it found one. Free molecules and solids were relaxed in rev-vdW-DF2 too, in cells and meshes of their own, and each method has one cutoff for them and the slab. Atoms count as bonded within 1.22 times the sum of their covalent radii plus 0.1 Å, and hollows of different stacking aren't told apart. Wavenumbers are with the slab held still, so by the reduced mass the stretch of a bond to one of its atoms is too low, by up to about half where that atom is much the lighter.", "search": "The learned potential PET-MAD relaxed 40 starts, which were made by docking it at random sites. It then tried 16 changes to the lowest. Another learned potential relaxed 96 more starts. DFT relaxed 5 of the proposed structures.", "known_errors": ["Against 9 binding energies of H, O and small molecules on Ru, Rh and Ir, derived from measurements, the mean absolute error was 0.33 eV (29% of the mean size) in rev-vdW-DF2, 0.49 (43%) in r²SCAN+rVV10, 0.33 (29%) in optB88-vdW and 0.29 (25%) in RPBE. In rev-vdW-DF2, all of them were too strong. RPBE's error is mostly that of NH₃ and two alkanes, which it binds too weakly or not at all. In rev-vdW-DF2, 7 differences between them of over 0.2 eV (0.61 on average) were 25% off, and 100% had the right sign. So rev-vdW-DF2 missed our pass mark (0.2 eV and 25%, with differences under 50% off and 85% right in sign). Trends between faces are barely tested. No measured case had a halogen, a precursor or a large ligand, or was on Mo or a compound.", "A random 75 early fragments were searched again, about three times as hard and from another seed. In rev-vdW-DF2 that found a state over 0.1 eV lower (3% of a mean formation energy) in 6 of them, by at most 0.8 eV. The larger ones among them had had about 50 to 65 starts on PET-MAD, where later ones have 112."], "adsorption_energy_eV": {"reaction": "CH3F(g) → CH3F*", "rev-vdW-DF2": -0.49, "r²SCAN+rVV10": -0.63, "optB88-vdW": -0.54, "RPBE": -0.07, "range": "0.56 eV, 129% of their mean size (0.14 eV without RPBE)", "signs": "agree"}, "formation_energy_eV": {"reaction": "CH4(g) + HF(g) → CH3F* + H2(g)", "rev-vdW-DF2": 0.62, "r²SCAN+rVV10": 0.57, "optB88-vdW": 0.54, "RPBE": 1.14, "range": "0.60 eV, 84% of their mean size (0.08 eV without RPBE)", "signs": "agree"}, "desorption": {"about": "Whole, by detailed balance with an ideal gas, assuming that every collision sticks with no barrier, on 15 sites a nm². It may react sooner. The adsorbate's atoms vibrate harmonically on a rigid slab, with imaginary modes and those under 50 cm⁻¹ raised to that, which understates the entropy of what is loosely bound.", "°C": [200, 300, 400], "rev-vdW-DF2_zero_point_change_on_adsorbing_eV": 0.03, "free_energy_of_adsorption_at_10_Pa_eV": {"rev-vdW-DF2": [0.56, 0.76, 0.96], "r²SCAN+rVV10": [0.42, 0.62, 0.82], "optB88-vdW": [0.51, 0.71, 0.91]}, "log10_rate_constant_per_s": {"rev-vdW-DF2": [10.1, 10.8, 11.2], "r²SCAN+rVV10": [8.6, 9.5, 10.2], "optB88-vdW": [9.5, 10.3, 10.9], "range": [1.5, 1.3, 1.0]}, "unbound_at_this_structure_or_too_weakly_bound_for_a_rate_in": ["RPBE"]}, "in_rev-vdW-DF2": {"bonded": "F to 1 Mo", "bonds_to_the_slab_Å": {"F5–Mo(s)": [2.36]}, "own_bonds_Å": {"C1–H2": 1.1, "C1–H3": 1.09, "C1–H4": 1.1, "C1–F5": 1.44}, "bader_charge_e": -0.05, "bader_charges_e": {"C1": 0.45, "H2": 0.06, "H3": 0.05, "H4": 0.06, "F5": -0.67}, "work_function_eV": {"clean": 4.45, "with_it": 3.94}, "d_band_centre_of_the_bonded_atoms_when_clean_eV": -0.15, "largest_move_of_a_slab_atom_Å": 0.09, "wavenumbers_cm-1": "49 56 63 97 132 190 872 1135 1136 1408 1416 1429 2957 3057 3078", "structure_Å": "C1 0.00 0.00 2.71; H2 -0.18 0.92 2.13; H3 -0.17 0.13 3.78; H4 0.99 -0.41 2.49; F5 -0.97 -0.97 2.27; Mo(s) -1.14 -1.75 0.06"}, "run_times": ["a search for a fragment's poses with the learned potential PET-MAD (71 atoms): 291 s on 16 vCPUs (Intel Xeon).", "relaxations with a learned potential, and not DFT (71 atoms): 15 s on one shared H100.", "rev-vdW-DF2 relaxation of a slab, 6 runs (66 to 71 atoms): 29 to 433 s each on 16 vCPUs (AMD EPYC, Intel Xeon).", "rev-vdW-DF2 single point on a slab, with a search for lower electronic states, 3 runs (66 to 71 atoms): 16 to 300 s each on 16 vCPUs (AMD EPYC).", "r²SCAN+rVV10 single point on a slab, with a search for lower electronic states, 2 runs (66 to 71 atoms): 117 to 156 s each on 16 vCPUs (AMD EPYC).", "optB88-vdW single point on a slab, with a search for lower electronic states, 2 runs (66 to 71 atoms): 36 to 58 s each on 16 vCPUs (AMD EPYC).", "RPBE single point on a slab, with a search for lower electronic states, 2 runs (66 to 71 atoms): 34 to 139 s each on 16 vCPUs (AMD EPYC, Intel Xeon).", "rev-vdW-DF2 force constants of an adsorbate by finite differences in the DFT code (71 atoms): 2,304 s on 16 vCPUs (Intel Xeon)."]}